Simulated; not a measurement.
{"formula": "Mn2Hg5", "space_group": "P4/mbm", "property": "magnetic ground state among collinear orders", "method": {"name": "r²SCAN", "program": "dft", "known_error": "On metals of V to Ni other than oxides and halides in our tests, it told rightly whether a magnet has a net moment or is an antiferromagnet in 82 of 96, made strong magnets' net moments 14% too large on average, and gave moments to 13 of 22 that have no magnetic order. Its competing phases and elements may have used any of our builds. Put on one zero, their energies agreed within 0.13 meV per atom in nine of ten, but about one magnetic run in fifty ended in another state."}, "notes": ["The moments are spins alone, and a site's is that within a sphere whose radius is about 0.4 of its atom's shortest bond.", "The values with spin–orbit coupling rest on a further run, with no atom moved and the spins started along c. All the others leave it out.", "Plain r²SCAN's moments in the antiferromagnetic metals that we tested were about right where the measured ones are large, but 1 to 2 μB too high where those are about 2 μB or less. Plain r²SCAN also gives moments, small or large, to many metals that have no magnetic order."], "caution": "Some of these results are doubtful; see the notes after them.", "values": {"magnetic_order": "antiferromagnetic", "kind_of_order_is_decided_in_this_method": true, "net_moment_μB_per_formula_unit": 0.0, "site_moments_μB": {"Mn": [4.28, -4.28]}, "with_spin_orbit": {"sizes_of_spin_moments_μB": {"Mn": 4.28}}, "without_it_on_the_same_k_points": {"sizes_of_spin_moments_μB": {"Mn": 4.27}}, "list_of_orders": [{"order": "the ground state's order (spins opposed in all of the Mn–Mn pairs at 3.00 Å, none at 5.06 Å, none at 5.16 Å and none at 7.29 Å)", "energy_meV_per_magnetic_atom": -97}, {"order": "spins opposed in none of the Mn–Mn pairs at 3.00 Å, none at 5.06 Å, all at 5.16 Å and none at 7.29 Å", "energy_meV_per_magnetic_atom": -61}, {"order": "spins opposed in none of the Mn–Mn pairs at 3.00 Å, all at 5.06 Å, half at 5.16 Å and none at 7.29 Å", "energy_meV_per_magnetic_atom": -52}, {"order": "spins opposed in none of the Mn–Mn pairs at 3.00 Å, half at 5.06 Å, half at 5.16 Å and half at 7.29 Å", "energy_meV_per_magnetic_atom": -27}, {"order": "parallel spins", "energy_meV_per_magnetic_atom": 0}]}, "structure": {"cell": {"a": 9.846, "c": 3.024}, "sites": [["Mn", "4g", 0.1798, 0.6798, 0], ["Hg", "2c", 0, 0.5, 0.5], ["Hg", "8j", 0.0638, 0.2038, 0.5]], "relaxed_in": "r²SCAN", "starting_structure": "a measured one from the Crystallography Open Database"}, "ground_state": {"method": "r²SCAN", "program": "dft", "energy_above_hull_meV_per_atom": 26}, "notes_on_the_results": {"notes": ["By their coarse meshes of k-points, the list's energies can be several meV off.", "Spins are opposed in all of the Mn–Mn pairs at 3.02 Å. The spins form alternating (001) layers, 3.0 Å apart.", "This is the lowest state found from 11 collinear starts. The list's distances and energies, per Mn, are from rougher runs with fewer k-points, on the structure relaxed from parallel spins. With the two compared states relaxed and with the full k-points, this state lies 110 meV per Mn below parallel spins. The list leaves out further states, from −27 up."]}}